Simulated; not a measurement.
{"formula": "Ba3V2Se8", "space_group": "R-3m", "property": "refractive index and optical absorption", "method": {"name": "r²SCAN+rVV10 by independent particles, moved to HSE06's gap, without excitons, local fields, phonons or spin–orbit coupling", "program": "dft", "known_error": "In our tests on 54 crystals with direct gaps over 1.2 eV, it missed the refractive index measured below the gap by 3% on average, while Abbe numbers were about a quarter too high, and absorption near the edge was often only half the measured."}, "notes": ["The onsets share the error of HSE06's gap. We have no test on such crystals, and in our tests on other compounds of early transition metals HSE06 was usually wider than the measured gap, mostly an edge of absorption, by 0.4 to 1.0 eV.", "Coordinates of k are in the reciprocal axes of the conventional cell."], "caution": "The crystal's structure or ground state is in some doubt; see the notes after the results.", "values": {"refractive_index_at_long_wavelengths": 2.83, "electronic_permittivity": 8.02, "refractive_index_at_589_nm": 3.49, "refractive_index_at_589_nm_by_polarisation": {"across c": 3.38, "along c": 3.7}, "birefringence_at_long_wavelengths": 0.096, "birefringence_at_589_nm": 0.32, "abbe_number": null, "onset_of_direct_absorption_at_1_per_μm_eV": 1.75, "onset_above_band_gap_eV": 0.24, "onset_of_direct_absorption_at_10_per_μm_eV": 1.89, "direct_absorption_at_589_nm_per_μm": 14, "efficiency_of_an_ideal_solar_cell_0.5_μm_thick_by_direct_absorption_percent": 23.1}, "structure": {"cell": {"a": 6.942, "c": 27.347}, "sites": [["Ba", "3a", 0, 0, 0], ["Ba", "6c", 0, 0, 0.2099], ["V", "6c", 0, 0, 0.4075], ["Se", "6c", 0, 0, 0.3251], ["Se", "18h", 0.1595, 0.8405, 0.1052]], "relaxed_in": "r²SCAN+rVV10", "starting_structure": "a calculated one from the Open Quantum Materials Database"}, "ground_state": {"method": "r²SCAN+rVV10", "program": "dft", "energy_above_hull_meV_per_atom": 14, "magnetic_order": "none"}, "notes_on_the_results": {"notes": ["Every transition is moved up by 0.58 eV, which makes the least direct gap 1.75 eV, as in HSE06. The band gap in HSE06 is 1.51 eV, and without phonons nothing is absorbed between the two.", "The transition across r²SCAN+rVV10's least direct gap, at a point near k = (0.01, 0, 0.85), is weak: its Kane energy 2|p|²/m is 0.77 eV, as a mean over polarisations (1.1 across c and 0.00 along c). That is summed over the 2 transitions within about 0.03 eV of the lowest. The first transition at that point whose mean Kane energy is 1 eV or more lies 0.46 eV higher.", "Some polarisation reaches 1 per μm at 1.75 eV, and at 1.96 eV all of them do, a spread of 0.20 eV. By axis, it is first reached at 1.75 eV across c and 1.96 eV along c.", "Up to 9 eV, the mean ε₂, smoothed, has peaks of 9.0 at 2.5 eV, 9.4 at 3.6 eV, 7.0 at 4.5 eV and 7.9 at 5.4 eV.", "Light of 589 nm lies above the direct gap, so the index there is the real part of a complex one, which we haven't tested and which can change fast with the wavelength. The mean index doesn't rise from 656 nm to 486, where it is 3.61 and 2.78, so it has no Abbe number.", "Sunlight (AM1.5G) offers 28.6 mA/cm² above the band gap of 1.51 eV, of which a film 500 nm thick on a mirror, with no reflection at its front, absorbs 20.8 by direct transitions. With only the radiative loss of a perfect absorber with that gap, a film's efficiency would be 23.1%.", "The remaining notes are on the crystal's structure and ground state.", "At its size, the gap in r²SCAN+rVV10 is typically 20 to 40% too narrow, by our tests, and can be under half the real one."]}, "run_times": {"this_property": ["HSE06 single point with band energies (13 atoms, 49 k-points, bands at 5 k-points): 45 s on 16 vCPUs (AMD EPYC).", "r²SCAN+rVV10 single point with independent-particle optics, 2 runs (13 atoms, 108 k-points): 40 s (1 k-point for the optics, 46 empty bands) and 76 min (93 empty bands) on 4 vCPUs.", "Together these used 5.3 vCPU-hours."]}}